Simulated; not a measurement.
{"subject": "a clean grain boundary", "material": "Ta (bcc)", "boundary": "Σ5 (790)/(11 -3 0)[001] asymmetric tilt boundary", "method": "Plane-wave PAW DFT in our DFT code, at 0 K, without vibrations or spin–orbit coupling. The cell is a periodic bicrystal of 107 atoms, with two equivalent boundaries about 16 Å apart. r²SCAN relaxed its atoms (to 0.01 eV/Å, from a shaken start in place of the program's test for saddles) and its third vector, with the other two held at r²SCAN's bulk lattice. The boundary's energy is the bicrystal's excess over the perfect crystal, on the same k-points in the plane. The work of separation is the energy to part one boundary into two faces in the same repeat, so it has no plastic work and no larger reconstruction. The faces are as the cut leaves them, and may keep part of the boundary. r²SCAN relaxed the faces on a coarser mesh, and their energy is on the bicrystal's. The values in PBEsol and RPBE are single points on r²SCAN's structures, scaled evenly to each method's own bulk volume. The bicrystal's mesh has 56 k-points, a Gaussian smearing of 0.15 eV is extrapolated to none, and the smooth cutoff's middle is 450 eV in r²SCAN, 450 eV in PBEsol and 450 eV in RPBE. The search for lower electronic states was on for these energies.", "search": "Potentials only proposed the structures. 2,207 trials, many with annealing, varied the grains' slide and the boundary's number of atoms, in repeats of up to 2 coincidence cells. Most ran on the learned potential NEP89, and the learned potential PET-MAD ranked the best. The first two searches, which were independent, ended on the same energy. r²SCAN relaxed 5 candidates, and this is the lowest that ended soundly, or the simplest within 0.003 J/m² plus 0.7% of it. The cut is the weakest that the potential found among 81 flat and wavy ones.", "lab_check": "This sort missed its lab check, of clean boundaries in metals. The median of three of our higher-energy boundaries stood for a polycrystal. The energies were measured hot, and ours are at 0 K. Works of separation are unchecked.", "our_tests": "These are of samples from all our crystals. Of 62 boundaries searched again, about three times as long and from other seeds, 4 fell by 3 to 5% in energy and no other by over 1%. In 30, grains 1.7 times as thick changed the energy by 1.3% on average (at most 6.5%), and the excess volume by 0.03 Å (10% of its mean). Relaxing 13 again, with no symmetry and the program's own tolerances and test for saddles, left 12 within 0.5%, while one grain of the other transformed. On six, VASP's r²SCAN was within 3% of our DFT code's in the work of separation, and in the energy within 4%, or 0.003 J/m² for a twin of 0.02.", "geometry": {"disorientation_deg": 36.9, "lower_grain's_directions": {"x": "[001]", "y": "[9-70]"}, "r²SCAN_lattice_constants_A": [3.305, 3.305, 3.305], "in_series": ["the misorientation of the (310) twin, on other planes through [001], at 33.7° (the plane's inclination to (310))"]}, "boundary_energy_J_m2": {"r²SCAN": 1.582, "PBEsol": 1.579, "RPBE": 1.455}, "work_of_separation_J_m2": {"r²SCAN": 3.87, "PBEsol": 4.0, "RPBE": 3.3}, "agreement": "The methods agree on the sign of the boundary's energy, and span 8% of r²SCAN's value. The methods agree on the sign of the work of separation, and span 18% of r²SCAN's value.", "r²SCAN_plain_faces": {"about": "r²SCAN relaxed the perfect crystal's slab, 14 Å thick or more and in its smallest repeat, at the flat cut on this plane that the potential found weakest. Where the grains' planes differ, it's the mean of their two slabs. The work to those faces is the work of that cleaving less the boundary's energy.", "work_of_cleaving_the_perfect_crystal_J_m2": 5.42, "work_of_separation_to_those_faces_J_m2": 3.84}, "r²SCAN_form": {"about": "A bond joins atoms within 3.99 Å. An atom is disturbed if its nearest shells, of twelve or more atoms, lie, as a root mean square, over a tenth of the shortest bond from their places in either grain. A hole's radius is the distance from its middle to the nearest nucleus. Counts are for one boundary.", "excess_volume_A3_per_A2": 0.21, "repeat_in_coincidence_cells": 1, "repeat's_area_A2": 62.3, "the_boundary's_plane_is": "no mirror or glide plane", "disturbed_atoms_per_nm2": 27.3, "net_bonds_missing_per_nm2": 11.2, "bonds_cut_in_separation_per_nm2": 45.0, "shortest_distances_A": {"bicrystal": {"Ta–Ta": 2.64}, "bulk": {"Ta–Ta": 2.86}}, "roomiest_hole's_radius_A": {"bicrystal": 2.31, "bulk": 1.85}}, "r²SCAN_sites": {"about": "The 12 most disturbed of the boundary's unlike sites, and then the bulk's.", "columns": ["element", "height_over_the_boundary_A", "in_each_repeat", "bonds", "shortest_bond_A", "mean_bond_A", "voronoi_volume_A3", "bader_charge_e"], "rows": [["Ta", -0.2, 1, 12, 2.7, 2.97, 17.8, -0.31], ["Ta", 1.25, 1, 12, 2.69, 2.96, 17.7, -0.3], ["Ta", 0.23, 1, 16, 2.84, 3.22, 20.0, 0.23], ["Ta", -1.26, 1, 15, 2.83, 3.17, 19.7, 0.18], ["Ta", 0.54, 1, 12, 2.66, 3.0, 18.5, -0.17], ["Ta", 2.0, 1, 12, 2.64, 3.0, 18.6, -0.19], ["Ta", -1.42, 1, 12, 2.68, 3.02, 17.9, -0.38], ["Ta", -0.51, 1, 12, 2.64, 3.03, 19.4, 0.0], ["Ta", -1.98, 1, 12, 2.66, 3.01, 19.2, 0.0], ["Ta", 1.79, 1, 15, 2.82, 3.19, 19.8, 0.09], ["Ta", -0.77, 1, 15, 2.81, 3.19, 19.8, 0.12], ["Ta", 1.16, 1, 14, 2.68, 3.2, 20.6, 0.13], ["Ta", "bulk", null, 14, 2.86, 3.05, 18.0, 0.0]]}, "r²SCAN_other_forms": [{"repeat_in_coincidence_cells": 1, "boundary_energy_J_m2": 1.59, "excess_volume_A3_per_A2": 0.2}, {"repeat_in_coincidence_cells": 1, "boundary_energy_J_m2": 1.602, "excess_volume_A3_per_A2": 0.23}], "r²SCAN_structure": {"about": "The relaxed bicrystal, in Cartesian Å. One boundary lies at z = 15.72, and the other at about 1.", "cell": [[3.305, 0.0, 0.0], [1.652, 18.84, 0.0], [1.652, 1.32, 31.436]], "atoms": ["Ta 2.48 8.43 0.13", "Ta 0.83 2.86 0.45", "Ta 2.48 5.14 0.87", "Ta 2.48 0.39 1.19", "Ta 4.13 14.45 1.45", "Ta 2.48 16.79 1.55", "Ta 4.13 9.97 1.94", "Ta 2.48 12.27 2.10", "Ta 2.48 7.58 2.65", "Ta 0.83 5.20 3.01", "Ta 2.48 2.90 3.04", "Ta 0.83 0.61 3.41", "Ta 4.13 17.10 3.75", "Ta 2.48 14.75 3.94", "Ta 4.13 12.46 4.28", "Ta 2.48 10.15 4.47", "Ta 4.13 7.86 4.89", "Ta 2.48 5.50 5.22", "Ta 0.83 3.17 5.46", "Ta 2.48 0.88 5.72", "Ta 2.48 17.37 6.03", "Ta 4.13 15.06 6.29", "Ta 2.48 12.75 6.56", "Ta 4.13 10.43 6.87", "Ta 2.48 8.14 7.19", "Ta 4.13 5.80 7.52", "Ta 2.48 3.47 7.78", "Ta 0.83 1.16 8.05", "Ta 4.13 17.68 8.35", "Ta 2.48 15.37 8.61", "Ta 4.13 13.04 8.87", "Ta 2.48 10.70 9.21", "Ta 4.13 8.41 9.53", "Ta 2.48 6.09 9.83", "Ta 0.83 3.78 10.10", "Ta 2.48 1.47 10.36", "Ta 2.48 17.96 10.67", "Ta 4.13 15.67 10.93", "Ta 2.48 13.34 11.17", "Ta 4.13 10.98 11.51", "Ta 2.48 8.69 11.93", "Ta 4.13 6.38 12.12", "Ta 2.48 4.09 12.45", "Ta 0.83 1.74 12.64", "Ta 4.13 18.23 12.98", "Ta 2.48 15.94 13.35", "Ta 4.13 13.64 13.39", "Ta 2.48 11.26 13.74", "Ta 2.48 6.57 14.30", "Ta 4.13 8.87 14.46", "Ta 2.48 2.05 14.84", "Ta 4.13 4.39 14.95", "Ta 2.48 18.45 15.20", "Ta 2.48 13.70 15.52", "Ta 4.13 15.98 15.95", "Ta 2.48 10.41 16.26", "Ta 2.48 7.28 16.88", "Ta 4.13 2.04 16.97", "Ta 4.13 12.50 17.33", "Ta 2.48 4.26 17.51", "Ta 2.48 17.65 17.72", "Ta 4.13 9.28 18.12", "Ta 2.48 14.62 18.34", "Ta 2.48 0.91 18.83", "Ta 4.13 6.14 18.91", "Ta 2.48 11.37 19.31", "Ta 4.13 16.56 19.62", "Ta 4.13 3.04 19.79", "Ta 2.48 8.16 20.09", "Ta 4.13 13.42 20.45", "Ta 5.78 18.63 20.79", "Ta 2.48 5.01 20.94", "Ta 4.13 10.20 21.32", "Ta 2.48 15.41 21.62", "Ta 2.48 1.85 21.90", "Ta 4.13 7.03 22.13", "Ta 2.48 12.25 22.48", "Ta 4.13 17.45 22.81", "Ta 4.13 3.87 22.98", "Ta 2.48 9.06 23.33", "Ta 4.13 14.27 23.65", "Ta 5.78 19.50 23.91", "Ta 2.48 5.89 24.18", "Ta 4.13 11.10 24.49", "Ta 5.78 16.29 24.84", "Ta 2.48 2.71 25.02", "Ta 4.13 7.91 25.35", "Ta 2.48 13.13 25.70", "Ta 4.13 18.31 25.93", "Ta 4.13 4.75 26.21", "Ta 2.48 9.96 26.51", "Ta 4.13 15.15 26.89", "Ta 4.13 1.53 27.04", "Ta 2.48 6.74 27.38", "Ta 4.13 12.00 27.73", "Ta 5.78 17.12 28.04", "Ta 2.48 3.60 28.21", "Ta 4.13 8.79 28.52", "Ta 5.78 14.02 28.92", "Ta 4.13 19.25 29.00", "Ta 4.13 5.54 29.49", "Ta 2.48 10.88 29.71", "Ta 4.13 2.51 30.11", "Ta 4.13 15.90 30.32", "Ta 2.48 7.66 30.50", "Ta 5.78 18.13 30.86", "Ta 4.13 12.88 30.95"]}, "run_times": ["search for the boundary's low forms, on the learned potential NEP89 (in LAMMPS) and the learned potential PET-MAD, 2 runs: 459 to 1,121 s each on 16 vCPUs (Intel Xeon).", "r²SCAN relaxation of the bulk, in our DFT code (1 atoms): 16 s on 16 vCPUs (AMD EPYC).", "r²SCAN relaxation of one form of the boundary, with single points of it and of the perfect crystal, in our DFT code, 3 runs (106 to 107 atoms): 1,490 to 2,441 s each on 16 vCPUs (Intel Xeon).", "r²SCAN relaxation of one form of the boundary, with single points of it and of the perfect crystal, in our DFT code (216 atoms): 1,201 s on 32 vCPUs (AMD EPYC).", "r²SCAN relaxation of one form of the boundary, with single points of it and of the perfect crystal, in our DFT code (108 atoms): 34 s on one H100.", "r²SCAN single points of the bicrystal and the perfect crystal, in our DFT code, 3 runs (107 to 108 atoms): 138 to 235 s each on one H100.", "search for the weakest cut, on the learned potential PET-MAD (107 atoms): 90 s on 16 vCPUs (AMD EPYC).", "r²SCAN relaxation and single point of the cleaved cell, in our DFT code, 3 runs (49 to 107 atoms): 48 to 147 s each on one H100.", "PBEsol relaxation of the bulk, in our DFT code (1 atoms): 15 s on 16 vCPUs (AMD EPYC).", "PBEsol single points of the bicrystal and the perfect crystal, in our DFT code (107 atoms): 145 s on one H100.", "PBEsol single point of the cleaved cell, in our DFT code (107 atoms): 58 s on one H100.", "RPBE relaxation of the bulk, in our DFT code (1 atoms): 19 s on 16 vCPUs (AMD EPYC).", "RPBE single points of the bicrystal and the perfect crystal, in our DFT code (107 atoms): 129 s on one H100.", "RPBE single point of the cleaved cell, in our DFT code (107 atoms): 66 s on one H100.", "search for the perfect crystal's weakest flat cut, on the learned potential PET-MAD (49 atoms): 31 s on 8 vCPUs (AMD EPYC)."]}